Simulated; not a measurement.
{"formula": "Ba2Cu4SnGe3", "space_group": "P-4m2", "property": "Mössbauer parameters", "of": {"nucleus": "119Sn"}, "method": {"name": "r²SCAN", "program": "dft", "known_error": "In our tests its isomer shifts missed 27 measured ones by 0.12 mm/s on average, and its splittings were typically a quarter off, and too large for tin(II)."}, "notes": ["The parameters are for atoms at rest. Velocities are for the γ ray of 23.87 keV. The splitting has the sign of eQVzz, for the excited level's tabulated quadrupole moment Q of −132 mb (Stone, IAEA, INDC(NDS)-0833, 2021).", "The isomer shift is against CaSnO₃ or SnO₂, from the density at the nucleus by a straight line that is fitted to the measured shifts of 27 sites. How well it ranks similar crystals hasn't been tested.", "Spin–orbit coupling is left out, which can move the gradients at and beside Sn. In our tests it moved some heavy elements' by next to nothing, and Bi's in Bi₂Se₃ by over half."], "values": {"sites": {"Sn": {"isomer_shift_mm_per_s": 2.07, "quadrupole_splitting_mm_per_s": 1.67, "Vzz_1e21_V_per_m2": -20.2, "asymmetry": 0, "Vzz_axis": "along c"}}}, "structure": {"cell": {"a": 4.42, "c": 10.632}, "sites": [["Ba", "2g", 0, 0.5, 0.2384], ["Cu", "1a", 0, 0, 0], ["Cu", "1b", 0.5, 0.5, 0], ["Cu", "2g", 0, 0.5, 0.6375], ["Sn", "1c", 0.5, 0.5, 0.5], ["Ge", "1d", 0, 0, 0.5], ["Ge", "2g", 0, 0.5, 0.8847]], "relaxed_in": "r²SCAN", "starting_structure": "a calculated one from the Alexandria database"}, "ground_state": {"method": "r²SCAN", "program": "dft", "energy_above_hull_meV_per_atom": 83, "magnetic_order": "none"}, "notes_on_the_results": {"notes": ["By Löwdin's projections, Sn's valence shell holds 1.45 s and 2.80 p electrons, of which the p orbital along the axis of Vzz holds 1.12 electrons, and the two across it 0.84 each on average. These counts move charge from anions to cations, so they compare only between sites with like neighbours, and to about 0.03 electron. In our tests such counts followed large changes of a gradient, but not always those of about 10%. In a few test crystals an s electron was worth about +3.6 mm/s of shift, and a p electron −0.4."]}, "run_times": {"this_property": ["r²SCAN single point with electric field gradients, 2 runs (10 atoms): 25 s (1,960 k-points) and 26 s (968 k-points) on 16 vCPUs (AMD EPYC).", "r²SCAN single point (10 atoms, 432 k-points): 48 s on 4 vCPUs (AMD EPYC).", "Together these used 17 vCPU-minutes."]}}